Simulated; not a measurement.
{"formula": "SrMgP3O2N5", "space_group": "P2_1/c", "property": "elastic stiffness", "method": {"name": "r²SCAN, from the stresses under strains of about 1% with the atoms relaxed, at 0 K", "program": "dft", "known_error": "In our tests of r²SCAN on semiconductors and insulators without moments, the bulk modulus was typically 6% from the measured one (167 crystals), and the shear modulus 4%, mostly too high (57)."}, "notes": ["The constants are the independent ones, in Voigt's notation, with x along a and y in the plane of a and b.", "The first three moduli are a polycrystal's, as Hill's means of Reuss's and Voigt's bounds, and they give the sound speeds and the Debye temperature. The hydrostatic bulk modulus is a single crystal's, in the limit of zero pressure. The minimum conductivity is Cahill's estimate of what vibrations alone would carry in the same solid fully disordered, at high temperature, and isn't the crystal's.", "An elastically stable crystal can still have unstable vibrations.", "The remaining notes are on the crystal's structure and ground state.", "The gap in r²SCAN is typically 20 to 30% too narrow, by our tests."], "values": {"bulk_modulus_GPa": 111, "shear_modulus_GPa": 65.8, "young_modulus_GPa": 165, "poisson_ratio": 0.25, "elastically_stable": true, "elastic_constants_GPa": {"C11": 167, "C12": 75.4, "C13": 68.3, "C22": 206, "C23": 109, "C33": 173, "C44": 92.7, "C55": 76.3, "C66": 87.9, "C15": 25.8, "C25": 7.3, "C35": 34.5, "C46": -4.1}, "density_g_per_cm3": 3.61, "hydrostatic_bulk_modulus_GPa": 105, "bulk_modulus_bounds_GPa": [105, 117], "shear_modulus_bounds_GPa": [60.7, 70.9], "universal_anisotropy_index": 0.96, "bulk_over_shear_modulus": 1.68, "young_moduli_along_x_y_z_GPa": [129, 125, 99.9], "linear_compressibilities_along_x_y_z_per_TPa": [4.29, 1.33, 3.93], "longitudinal_sound_speed_km_per_s": 7.41, "transverse_sound_speed_km_per_s": 4.27, "mean_sound_speed_km_per_s": 4.74, "debye_temperature_K": 620, "minimum_lattice_thermal_conductivity_W_per_m_K": 1.7}, "structure": {"cell": {"a": 6.942, "b": 6.622, "c": 13.954, "beta": 118.42}, "sites": [["Sr", "4e", 0.0188, 0.2457, 0.3935], ["Mg", "4e", 0.4797, 0.0065, 0.115], ["P", "4e", 0.2242, 0.2406, 0.7102], ["P", "4e", 0.2408, 0.7245, 0.9116], ["P", "4e", 0.4366, 0.5172, 0.1195], ["O", "4e", 0.2125, 0.0917, 0.1298], ["O", "4e", 0.2788, 0.55, 0.4502], ["N", "4e", 0.0142, 0.6997, 0.7992], ["N", "4e", 0.2295, 0.5822, 0.0029], ["N", "4e", 0.3243, 0.0239, 0.6971], ["N", "4e", 0.3911, 0.2046, 0.3381], ["N", "4e", 0.4478, 0.6889, 0.8898]], "relaxed_in": "r²SCAN", "starting_structure": "a calculated one from the Materials Project"}, "ground_state": {"method": "r²SCAN", "program": "dft", "energy_above_hull_meV_per_atom": 0, "magnetic_order": "none"}, "run_times": {"this_property": ["r²SCAN relaxation in a fixed cell for the elastic constants, 9 runs (48 atoms, 36 k-points): from 21 s (2 steps) to 63 s (6 steps) on 16 vCPUs (AMD EPYC), summing to 6.9 min."]}}